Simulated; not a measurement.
{"material": "amorphous SiO₂/largely crystalline HfO₂ with an oxide layer of 50% Ge and 50% Li, at 3.6×10¹⁴ cations/cm²", "family": "thinner and thicker dipole layers between amorphous silica and largely crystalline hafnia", "design": {"dopant": "Li", "codopant": "Ge", "share": 50, "cations": 4}, "added_cations_1e14_per_cm2": {"Ge": 1.81, "Li": 1.81}, "method": "Learned potentials made this structure. NEP89 quenched the two films, and PET-MAD relaxed them, and then, with every mass set to 25 u, melted the middle of the stack at 5000 K, held it at 3200 K for 4.5 ps, cooled it to 1400 K in 9 ps and then to 100 K, and relaxed it. r²SCAN at 500 eV (PAW, Γ point, dipole correction) then relaxed it for up to 12 steps, towards 0.12 eV/Å. Atoms tagged 0 stayed where the potentials put them, and those tagged 2 moved as one body. The undoped stacks' and crystalline oxides' values were calculated beforehand in the DFT code, with the same PAW files. A threshold shift is the vacuum step of a blank, which is the same stack with a layer of HfO₂, less this stack's. The blank's layer has as many cations as this one. What HSE06 adds to the blank is taken from a blank with eight. No cell was tested for whether bonds still join the silica to the hafnia.", "check_against_measurements": "At this dose the method failed its check. With La, Al and Y, mean shifts from the blank were 0.165 V off, where predicting no shift gives 0.166, though the three came out in the measured order. From the stack with no layer, which wasn't the check's zero, they were 0.05 V off. The measured values were interpolated or scaled from other doses, and the other elements and quantities are unchecked at this one. No measured shift was compared for Ge. No measured shift was compared for Li.", "limits": "There is no silicon channel, gate metal or fixed charge, and the layer was put at the interface by hand. The potentials have no explicit long-range electrostatics. PET-MAD's energies favour large dipoles more than r²SCAN's do, so it probably exaggerates differences between layers. The slab's free faces can set its gap. The melt's height is fixed by an assumed volume for each oxide, which the added thickness mostly repeats.", "note": "This is one small glass. Its step scatters from glass to glass by 0.6 to 1.2 V, depending on the layer, so only the mean of many is a prediction. A state's shares are as the DFT code divides it among the atoms, and another division would give other shares.", "zero_of_the_shifts": "The blank only adds HfO₂ to HfO₂, which should shift nothing, yet its vacuum step lies 0.21 ± 0.05 V from that of the stack with no layer, for an unknown cause. So the zero of these shifts is unsure by about that much, and those from the blank were mostly more negative than the measured ones.", "threshold_shift_of_all_cells_V": {"mean": -0.476, "standard_error": 0.076, "cells": 126, "mean_from_the_stack_with_no_layer": -0.257}, "r2SCAN": {"vacuum_step_hafnia_less_silica_eV": -1.128, "slab_gap_eV": 3.841, "highest_filled_state_shares": {"O": 0.95, "Si": 0.01, "Hf": 0.03, "Li": 0.0, "Ge": 0.01}, "lowest_empty_state_shares": {"O": 0.44, "Si": 0.0, "Hf": 0.56, "Li": 0.0, "Ge": 0.0}, "threshold_shift_V": -0.294, "largest_force_left_eV_per_angstrom": 0.126, "dopants": {"Ge": {"effective_coordination_number": 3.98, "oxygen_bond_angstrom": 1.741, "share_of_its_oxygens_on_Si": 0.38, "share_of_its_oxygens_on_Hf": 0.62}, "Li": {"effective_coordination_number": 3.08, "oxygen_bond_angstrom": 1.966, "share_of_its_oxygens_on_Si": 0.71, "share_of_its_oxygens_on_Hf": 0.57}}, "Si_O_Si_bridges": 42, "oxygens_on_one_Si": 11, "O_O_bonds": 0}, "HSE06_on_that_structure": {"vacuum_step_hafnia_less_silica_eV": -1.245, "slab_gap_eV": 4.884}, "structure_from_the_learned_potentials": {"cell_angstrom": [10.5, 10.5, 28.0], "elements": "O Si Si Si O O O Si O O O O O O O Si O O Si Si O O Si O O Si O O Si O Si O Si O Si O O O Si O O O O O Si Si O O O Si O O O O Si O O Si O O O O O Si O Si O Si Si Si O O O O Hf O O O Hf Hf O Hf O Hf Hf O O Hf O O O O Hf O O O O Hf Hf O O O Hf O O Hf O O O O Hf O Hf Hf O O Hf Hf Hf O O O O O O O O O Hf O O Hf Hf Hf Hf O O O O Hf O O O O O O Li Li O O Ge Ge O", "tags": "000101011001010100111011011100010111100000010000100101010111101011000101121212111112222212121112122222221121222112121211212212111121221211222111111111111", "positions_angstrom": [[7.743, 0.365, 5.824], [9.655, 6.299, 8.443], [7.18, 1.645, 6.7], [10.107, 7.443, 11.19], [1.966, 5.513, 6.026], [2.841, 4.033, 9.97], [10.245, 7.582, 7.658], [4.23, 9.512, 12.629], [3.557, 8.989, 11.268], [6.762, 8.245, 5.63], [7.498, 1.3, 8.278], [8.182, 0.386, 12.683], [8.402, 5.485, 7.793], [4.133, 8.436, 13.748], [0.429, 5.288, 8.365], [8.263, 10.413, 14.279], [3.124, 0.401, 7.051], [3.268, 7.054, 7.789], [2.124, 9.234, 10.552], [0.368, 2.816, 12.829], [8.049, 5.93, 12.952], [9.973, 4.476, 6.073], [3.669, 5.114, 10.867], [4.582, 4.289, 11.901], [5.882, 6.712, 7.617], [1.475, 5.707, 12.742], [9.101, 8.599, 11.733], [7.206, 10.005, 10.382], [1.796, 0.036, 7.921], [5.55, 1.588, 6.5], [4.544, 6.226, 8.375], [0.979, 5.602, 16.652], [3.195, 3.532, 8.467], [9.351, 6.709, 9.965], [0.581, 0.96, 15.254], [0.211, 2.123, 16.32], [9.764, 0.071, 14.829], [1.057, 1.199, 8.815], [6.973, 10.341, 8.826], [4.412, 6.795, 5.491], [4.245, 4.676, 7.993], [9.366, 8.758, 5.639], [4.045, 2.17, 8.576], [0.962, 1.679, 13.807], [7.913, 9.271, 6.219], [8.308, 4.665, 6.395], [7.144, 5.593, 5.592], [2.264, 9.379, 8.966], [1.261, 4.139, 12.97], [2.872, 6.86, 6.211], [5.365, 10.351, 8.468], [4.56, 6.188, 9.993], [7.734, 9.245, 7.868], [1.005, 8.116, 10.758], [6.051, 6.814, 6.006], [0.424, 2.42, 11.243], [7.751, 3.126, 6.369], [8.537, 10.073, 11.327], [9.612, 0.327, 10.383], [5.283, 5.946, 13.86], [2.071, 6.322, 14.102], [1.903, 3.441, 7.455], [0.064, 6.381, 12.316], [0.908, 4.65, 6.932], [2.582, 6.012, 11.626], [5.15, 4.418, 13.411], [0.64, 10.018, 6.95], [0.274, 8.526, 6.458], [4.538, 0.976, 7.618], [0.548, 1.081, 10.375], [1.712, 7.989, 5.821], [7.682, 8.916, 14.26], [4.852, 0.4, 12.842], [2.099, 5.816, 20.688], [6.914, 1.173, 17.088], [10.072, 2.321, 20.482], [8.737, 6.85, 17.936], [2.1, 9.317, 20.691], [3.8, 1.728, 18.684], [4.322, 5.997, 18.535], [8.506, 1.474, 18.096], [10.49, 5.715, 18.329], [1.053, 0.831, 18.85], [3.566, 9.316, 22.088], [6.23, 0.573, 20.986], [7.345, 2.324, 20.689], [4.818, 5.822, 20.504], [6.23, 7.57, 20.987], [9.072, 4.231, 18.01], [4.861, 0.57, 22.461], [3.625, 3.688, 18.178], [7.676, 4.073, 22.505], [8.926, 8.8, 18.462], [6.03, 4.774, 18.477], [6.69, 3.265, 16.532], [7.343, 9.322, 20.692], [10.237, 9.459, 17.317], [3.566, 2.315, 22.088], [8.822, 2.321, 22.069], [10.115, 7.571, 22.436], [7.674, 0.574, 22.504], [10.071, 5.82, 20.481], [3.565, 5.816, 22.086], [4.817, 9.321, 20.505], [0.751, 7.614, 18.849], [1.736, 9.23, 17.615], [2.418, 7.565, 22.505], [3.336, 10.326, 18.252], [2.418, 4.066, 22.504], [4.861, 7.567, 22.462], [0.986, 0.566, 20.969], [8.445, 4.951, 15.305], [8.214, 7.059, 14.587], [0.986, 4.066, 20.967], [5.693, 0.724, 18.85], [2.417, 0.565, 22.509], [4.738, 3.656, 16.426], [8.822, 5.82, 22.069], [10.283, 2.341, 18.224], [10.076, 7.418, 15.041], [10.116, 4.068, 22.437], [4.267, 5.721, 16.518], [10.113, 0.57, 22.437], [4.861, 4.069, 22.463], [6.592, 3.564, 13.383], [4.818, 2.323, 20.506], [3.474, 7.776, 18.416], [4.599, 1.659, 16.79], [7.536, 5.16, 17.195], [5.944, 7.419, 18.898], [2.1, 2.314, 20.691], [4.753, 7.292, 15.308], [0.985, 7.567, 20.967], [8.822, 9.32, 22.069], [5.115, 9.156, 18.256], [7.345, 5.821, 20.69], [6.708, 6.796, 15.964], [4.292, 3.572, 14.503], [7.676, 7.57, 22.503], [6.23, 4.072, 20.987], [10.071, 9.32, 20.482], [2.308, 8.0, 16.102], [0.919, 3.998, 18.926], [7.239, 0.862, 15.11], [9.311, 3.146, 13.181], [7.267, 9.603, 17.698], [6.184, 1.557, 13.441], [3.74, 0.084, 15.692], [1.795, 0.084, 15.879], [1.607, 0.136, 11.173], [8.153, 4.336, 13.666], [1.153, 6.862, 15.483], [4.921, 9.055, 16.297]]}, "structure_after_r2SCAN": {"cell_angstrom": [10.5, 10.5, 28.0], "elements": "O Si Si Si O O O Si O O O O O O O Si O O Si Si O O Si O O Si O O Si O Si O Si O Si O O O Si O O O O O Si Si O O O Si O O O O Si O O Si O O O O O Si O Si O Si Si Si O O O O Hf O O O Hf Hf O Hf O Hf Hf O O Hf O O O O Hf O O O O Hf Hf O O O Hf O O Hf O O O O Hf O Hf Hf O O Hf Hf Hf O O O O O O O O O Hf O O Hf Hf Hf Hf O O O O Hf O O O O O O Li Li O O Ge Ge O", "tags": "000101011001010100111011011100010111100000010000100101010111101011000101121212111112222212121112122222221121222112121211212212111121221211222111111111111", "positions_angstrom": [[7.743, 0.365, 5.824], [9.655, 6.299, 8.443], [7.18, 1.645, 6.7], [10.115, 7.417, 11.189], [1.966, 5.513, 6.026], [2.779, 4.066, 9.941], [10.245, 7.582, 7.658], [4.344, 9.337, 12.516], [3.5, 8.822, 11.258], [6.762, 8.245, 5.63], [7.498, 1.3, 8.278], [8.009, 0.278, 12.703], [8.402, 5.485, 7.793], [4.394, 8.258, 13.633], [0.429, 5.288, 8.365], [8.071, 10.22, 14.278], [3.124, 0.401, 7.051], [3.268, 7.054, 7.789], [2.104, 9.169, 10.536], [0.313, 2.781, 12.906], [8.043, 5.682, 12.88], [9.973, 4.476, 6.073], [3.644, 5.093, 10.864], [4.656, 4.194, 11.73], [5.882, 6.712, 7.617], [1.445, 5.697, 12.889], [9.141, 8.61, 11.706], [7.222, 9.974, 10.362], [1.796, 0.036, 7.921], [5.55, 1.588, 6.5], [4.544, 6.226, 8.375], [0.776, 5.487, 16.789], [3.195, 3.532, 8.467], [9.344, 6.674, 9.974], [0.233, 0.952, 15.322], [-0.366, 2.067, 16.328], [9.584, -0.07, 14.764], [1.057, 1.199, 8.815], [6.973, 10.341, 8.826], [4.412, 6.795, 5.491], [4.245, 4.676, 7.993], [9.366, 8.758, 5.639], [4.045, 2.17, 8.576], [0.838, 1.669, 13.955], [7.913, 9.271, 6.219], [8.308, 4.665, 6.395], [7.144, 5.593, 5.592], [2.264, 9.379, 8.966], [1.097, 4.159, 13.169], [2.872, 6.86, 6.211], [5.365, 10.351, 8.468], [4.486, 6.21, 9.994], [7.734, 9.245, 7.868], [1.004, 8.026, 10.662], [6.051, 6.814, 6.006], [0.552, 2.402, 11.33], [7.751, 3.126, 6.369], [8.522, 10.067, 11.338], [9.59, 0.422, 10.473], [5.306, 5.672, 13.846], [1.99, 6.339, 14.285], [1.903, 3.441, 7.455], [0.095, 6.428, 12.365], [0.908, 4.65, 6.932], [2.629, 5.886, 11.824], [5.091, 4.19, 13.284], [0.64, 10.018, 6.95], [0.274, 8.526, 6.458], [4.538, 0.976, 7.618], [0.577, 1.081, 10.407], [1.712, 7.989, 5.821], [7.562, 8.702, 14.19], [4.932, 0.246, 12.585], [1.586, 5.634, 20.718], [6.445, 0.905, 17.057], [9.559, 2.139, 20.511], [8.301, 6.627, 17.954], [1.586, 9.135, 20.721], [3.449, 1.542, 18.642], [3.972, 5.662, 18.522], [7.933, 1.378, 18.124], [10.061, 5.56, 18.35], [0.44, 0.608, 18.872], [3.052, 9.133, 22.118], [5.716, 0.39, 21.016], [6.832, 2.141, 20.719], [4.304, 5.639, 20.534], [5.716, 7.388, 21.017], [8.641, 4.075, 17.966], [4.347, 0.387, 22.491], [3.269, 3.513, 18.063], [7.162, 3.89, 22.535], [8.324, 8.558, 18.519], [5.741, 4.508, 18.701], [6.158, 3.132, 16.488], [6.829, 9.14, 20.721], [9.554, 9.35, 17.372], [3.052, 2.133, 22.118], [8.309, 2.138, 22.099], [9.601, 7.389, 22.466], [7.161, 0.391, 22.534], [9.557, 5.638, 20.511], [3.051, 5.633, 22.116], [4.304, 9.139, 20.535], [0.231, 7.491, 18.881], [1.031, 9.271, 17.801], [1.904, 7.383, 22.535], [2.843, 10.156, 18.352], [1.904, 3.884, 22.534], [4.347, 7.385, 22.492], [0.472, 0.384, 20.999], [8.063, 4.731, 15.302], [8.015, 6.816, 14.526], [0.472, 3.883, 20.996], [5.232, 0.54, 18.869], [1.904, 0.383, 22.539], [4.253, 3.372, 16.195], [8.309, 5.637, 22.099], [9.722, 2.205, 18.254], [9.824, 7.111, 15.059], [9.602, 3.885, 22.467], [4.207, 5.472, 16.474], [9.6, 0.388, 22.467], [4.347, 3.887, 22.492], [6.492, 3.295, 13.307], [4.305, 2.14, 20.535], [3.103, 7.409, 18.47], [4.2, 1.396, 16.722], [7.057, 4.947, 17.221], [5.576, 7.221, 18.921], [1.587, 2.132, 20.72], [4.716, 7.061, 15.249], [0.471, 7.384, 20.996], [8.308, 9.138, 22.099], [4.567, 8.874, 18.298], [6.831, 5.639, 20.72], [6.539, 6.726, 15.974], [4.045, 3.392, 14.235], [7.162, 7.388, 22.533], [5.716, 3.889, 21.017], [9.557, 9.138, 20.511], [1.671, 8.148, 16.28], [0.427, 3.809, 18.955], [7.023, 0.618, 15.134], [9.216, 2.973, 13.148], [6.728, 9.413, 17.703], [6.251, 1.349, 13.188], [3.186, -0.293, 15.89], [1.37, 0.16, 16.133], [1.585, 0.059, 11.175], [8.018, 4.114, 13.646], [0.913, 6.764, 15.632], [4.436, 8.754, 16.332]]}, "run_times": ["melt and quench of 2 cells with the learned potential PET-MAD, 64 runs (153 atoms): 1,897 to 5,195 s each on 4 vCPUs (AMD EPYC, Intel Xeon).", "r²SCAN relaxation, 127 runs (153 atoms): 91 to 842 s each on 16 vCPUs (AMD EPYC, Intel Xeon).", "HSE06 single point, 4 runs (153 atoms): 380 to 517 s each on 16 vCPUs (AMD EPYC)."]}